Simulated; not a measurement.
{"formula": "Ca2Mg3H10", "space_group": "C2/m", "property": "relaxed structure and formation energy", "method": {"name": "r²SCAN", "program": "dft", "known_error": "On compounds other than oxides and halides in our tests, it missed measured formation enthalpies by 0.06 eV per atom and volumes by 1.6% on average. Its competing phases and elements may have used any of our builds. Put on one zero, their energies agreed within 0.13 meV per atom in nine of ten, but about one magnetic run in fifty ended in another state."}, "notes": ["A learned potential took the relaxation's first steps, and DFT finished it. No distortion of lower symmetry was looked for, except any that an order of spins or orbitals brings, so the crystal may be unstable against one.", "The hull is built from a list of measured and predicted phases of these elements, in the same method. Most of those were relaxed by a learned potential and then loosely by DFT, which in a few left the potential's cell as it was.", "The formation energy leaves out zero-point energy, which matters with so much hydrogen.", "A label such as Ca1 counts that element's sites, in the structure's order.", "The formation energy is relative to fcc Ca, hcp Mg and H₂ molecules.", "Our list of phases has no other structure of this formula, so none was compared.", "The gap in r²SCAN is typically 20 to 30% too narrow, by our tests."], "structure": {"cell": {"a": 17.043, "b": 5.564, "c": 7.071, "beta": 110.32}, "sites": [["Ca", "4i", 0.1175, 0, 0.7188], ["Ca", "4i", 0.2232, 0, 0.3246], ["Mg", "4g", 0, 0.2406, 0], ["Mg", "4i", 0.3234, 0, 0.9722], ["Mg", "4i", 0.4233, 0, 0.549], ["H", "4e", 0.25, 0.25, 0], ["H", "4h", 0, 0.2603, 0.5], ["H", "4i", 0.0075, 0, 0.1937], ["H", "4i", 0.2567, 0, 0.6988], ["H", "4i", 0.3627, 0, 0.2571], ["H", "4i", 0.4816, 0, 0.8213], ["H", "8j", 0.117, 0.2206, 0.0413], ["H", "8j", 0.1559, 0.2486, 0.4807]], "relaxed_in": "r²SCAN", "before_relaxation": {"source": "a calculated one from the Alexandria database", "space_group": "C2/m", "cell": {"a": 16.988, "b": 5.558, "c": 7.036, "beta": 110.24}, "sites": [["Ca", "4i", 0.1177, 0, 0.7188], ["Ca", "4i", 0.2239, 0, 0.3235], ["Mg", "4g", 0, 0.2397, 0], ["Mg", "4i", 0.3242, 0, 0.9701], ["Mg", "4i", 0.4234, 0, 0.5499], ["H", "4e", 0.25, 0.25, 0], ["H", "4h", 0, 0.2576, 0.5], ["H", "4i", 0.0079, 0, 0.1977], ["H", "4i", 0.2567, 0, 0.6952], ["H", "4i", 0.3632, 0, 0.2563], ["H", "4i", 0.4838, 0, 0.8216], ["H", "8j", 0.1176, 0.2164, 0.0441], ["H", "8j", 0.1563, 0.2474, 0.4815]]}}, "values": {"formation_energy_eV_per_atom": -0.388, "energy_above_hull_meV_per_atom": 41, "cohesive_energy_eV_per_atom": 2.56, "band_gap_eV": 3.04, "gap_is_direct": false, "least_direct_gap_eV": 3.22, "density_g_per_cm3": 1.72, "volume_Å3_per_atom": 10.48, "magnetic_order": "none", "dimensions_of_bonding": 3, "is_polar": false, "nearest_neighbours_Å": {"Mg–H": 1.83, "Ca–H": 2.31}, "neighbours": {"Ca1 and Ca2": "12 H at 2.31 to 2.85 Å", "Mg1 and Mg2": "6 H at 1.87 to 1.93 Å [MgH₆ octahedron, angles 78 to 112°]", "Mg3": "6 H at 1.83 to 1.98 Å [MgH₆ octahedron, angles 78 to 103°]", "H1": "2 Mg at 1.93 Å (180° apart) and 4 Ca (2 at 2.80 and 2 at 2.85 Å)", "H2 and H7": "2 Mg at 1.88 to 1.98 Å (95 to 120° apart) and 2 Ca at 2.51 to 2.59 Å", "H3": "2 Mg at 1.89 Å (90° apart) and 1 Ca at 2.42 Å", "H4": "1 Mg at 1.87 Å and 4 Ca (1 at 2.42, 1 at 2.51 and 2 at 2.81 Å)", "H5": "2 Mg at 1.89 and 1.96 Å (170° apart) and 3 Ca (1 at 2.58 and 2 at 2.80 Å)", "H6": "3 Mg (1 at 1.83 and 2 at 1.87 Å)", "H8": "1 Mg at 1.90 Å and 3 Ca (1 at 2.31, 1 at 2.44 and 1 at 2.48 Å)"}, "shortest_distances_of_other_pairs_Å": {"Mg–Mg": 2.68, "Ca–Mg": 3.22, "Ca–Ca": 3.63}, "lowest_mixture_of_other_formulas": [{"formula": "Ca19Mg8H54", "space_group": "Im-3", "share_of_atoms": 0.568, "formation_energy_eV_per_atom": -0.553, "structure_is_from": "the Materials Project"}, {"formula": "MgH2", "space_group": "P4_2/mnm", "share_of_atoms": 0.432, "formation_energy_eV_per_atom": -0.265, "structure_is_from": "the Materials Project"}], "energy_above_that_mixture_meV_per_atom": 41}, "notes_on_the_results": {"notes": ["Through its 12 H, Ca1 shares faces with 4 Ca and 5 Mg, edges with 1 Ca and 2 Mg, and corners with 4 Ca and 2 Mg. Through its 12 H, Ca2 shares faces with 6 Ca and 4 Mg, and corners with 4 Ca and 5 Mg. Through its 6 H, Mg1 shares edges with 2 Ca and 2 Mg, and corners with 2 Ca and 4 Mg (Mg–H–Mg 120 to 128°). Through its 6 H, Mg2 shares faces with 6 Ca, and corners with 1 Ca and 5 Mg (Mg–H–Mg 120 to 180°). Through its 6 H, Mg3 shares faces with 3 Ca, an edge with 1 Mg, and corners with 4 Ca and 3 Mg (Mg–H–Mg 128 to 170°).", "No moments survive from a start with parallel spins.", "The band gap is indirect, from a point near k = (1, 0.27, 0) to the zone-boundary point k = (0, 0, 0.5). The least direct gap lies at a point near k = (1, 0.38, 0). Here k is in the reciprocal axes of the conventional cell."]}, "run_times": {"relaxation_and_ground_state": ["The learned potential PET-MAD, first guess at the structure, which DFT may not use (30 atoms): 14 s on 4 vCPUs (AMD EPYC).", "r²SCAN single point, 2 runs (30 atoms): 8 s (32 k-points, spin-polarised) and 10 s (144 k-points) on 16 vCPUs (Intel Xeon).", "r²SCAN relaxation (30 atoms, 32 k-points, 5 steps): 6 s on 16 vCPUs (Intel Xeon).", "r²SCAN single point with band energies, 3 runs (30 atoms, 36 k-points): from 7 s (bands at 15 k-points) to 20 s (bands at 87 k-points) on 16 vCPUs (Intel Xeon), summing to 35 s.", "Together these used 17 vCPU-minutes."]}}